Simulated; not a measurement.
{"formula": "Ra3Yb4O9", "space_group": "R32", "property": "band gap", "method": {"name": "HSE06, without phonons or spin–orbit coupling", "program": "dft", "known_error": "We have no test on such magnets, and in our tests on 44 magnetic insulators of 3d metals HSE06 missed the measured gap by 0.7 eV on average."}, "notes": ["Spin–orbit coupling, which is left out, splits a partly filled f shell, and may change this gap markedly.", "The remaining notes are on the crystal's structure and ground state.", "Nearly all the compounds of Ra from which the hull is built are copies of like elements' compounds, so a missing competing phase is likelier than usual.", "r²SCAN binds trivalent Yb too weakly, by about 0.6 eV for each Yb atom beyond its usual error, and divalent YbCl₂ by 0.4, in our tests against measurement. It also puts Yb's filled 4f levels too high, which narrows the gap of a compound of divalent Yb or closes it.", "r²SCAN can choose the wrong magnetic order, or give one to a crystal that really has none."], "caution": "The crystal's structure or ground state is in some doubt; see the notes after the results.", "structure": {"cell": {"a": 6.077, "c": 25.164}, "sites": [["Ra", "3a", 0, 0, 0], ["Ra", "6c", 0, 0, 0.4199], ["Yb", "6c", 0, 0, 0.1579], ["Yb", "6c", 0, 0, 0.2816], ["O", "9d", 0.4932, 0, 0], ["O", "18f", 0.0117, 0.5107, 0.4437]], "relaxed_in": "r²SCAN", "starting_structure": "a guess, made by putting other elements into another crystal's structure, with its cell estimated from like compounds, by learned potentials and a fit to DFT's volumes"}, "values": {"band_gap_eV": 4.25, "gap_type": "direct", "valence_top_at": "Γ", "conduction_bottom_at": "Γ", "least_direct_gap_eV": 4.25, "band_gap_with_spin_orbit_eV": null}, "ground_state": {"method": "r²SCAN", "program": "dft", "energy_above_hull_meV_per_atom": 0, "band_gap_eV": 0.41, "band_gap_with_spin_orbit_eV": 0.31, "magnetic_order": "ferromagnetic", "kind_of_order_is_decided_in_this_method": false}, "notes_on_the_results": {"notes": ["Both edges belong to the minority spin.", "HSE06 with spin–orbit coupling isn't set up here for magnets. The change that the coupling makes in r²SCAN would leave a gap of 4.15 eV, but what it does to this partly filled shell there needn't hold in HSE06.", "The remaining notes are on the crystal's structure and ground state.", "The crystal's structure is within 0.1 Å of space group R-3m.", "The magnetic order is undecided, since the lowest states are too close to rank with confidence.", "A distortion to a lower symmetry shifts atoms by up to 0.03 Å, which is averaged out in the structure that is given."]}, "run_times": {"this_property": ["HSE06 single point with band energies (16 atoms, 30 k-points, bands at 5 k-points, spin-polarised): 23 min on 32 vCPUs (Intel Xeon)."]}}